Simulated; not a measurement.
{"formula": "CuSe2O5", "space_group": "C2/c", "property": "shifts of the vibrations at Γ with pressure", "method": {"name": "harmonic modes at Γ, from force constants by displacements in r²SCAN+rVV10, in cells with 2% less and more volume, with the shape and atoms relaxed, in the same magnetic order", "program": "The DFT code, with our own scripts for the modes and their slopes", "known_error": "We haven't tested a magnet's slopes against measurement, but in 14 insulators without moments, half of 62 measured slopes, all under 10 cm⁻¹ per GPa, were met within 0.4."}, "notes": ["A Grüneisen parameter is −d ln ν/d ln V, and a slope is that times the frequency over the bulk modulus, both at zero pressure and 0 K.", "In our tests, two codes' Grüneisen parameters differed by up to 0.15 for lines above 170 cm⁻¹, and mostly by up to 0.4 for those from 90 to 150, and none under 90 was compared. For a line near 90 cm⁻¹ that pressure softens fast, they were −5.9 and −4.4.", "Polar modes are taken at their transverse frequencies.", "The cell's angles change too, so the axes' changes needn't add up to the volume's.", "The remaining notes are on the crystal's structure and ground state.", "Without a U, the gap in r²SCAN+rVV10 of a compound with moments on an open d shell can be several times too narrow.", "r²SCAN+rVV10 can choose the wrong magnetic order, or give one to a crystal that really has none."], "caution": "Some of these results are doubtful; see the notes after them.", "values": {"highest_mode_slope_cm-1_per_GPa": 1.9, "highest_mode_gruneisen_parameter": 0.06, "least_gruneisen_parameter_of_modes_from_50_cm-1": -0.7, "modes": [{"frequency_cm-1": 61, "symmetry": "Bu", "allowed_in": "infrared", "gruneisen_parameter": 3.0, "slope_cm-1_per_GPa": 6.0, "kinetic_energy_and_motion": "Cu 53%, O 36%"}, {"frequency_cm-1": 80, "symmetry": "Ag", "allowed_in": "Raman", "gruneisen_parameter": 1.8, "slope_cm-1_per_GPa": 4.7, "kinetic_energy_and_motion": "O 79%, Se 21%"}, {"frequency_cm-1": 90, "symmetry": "Au", "allowed_in": "infrared", "gruneisen_parameter": 1.6, "slope_cm-1_per_GPa": 4.9, "kinetic_energy_and_motion": "Se 40%, Cu 34%, O 26%; turns Se₂O₅ groups"}, {"frequency_cm-1": 96, "symmetry": "Bg", "allowed_in": "Raman", "gruneisen_parameter": 1.4, "slope_cm-1_per_GPa": 4.5, "kinetic_energy_and_motion": "Se 80%, O 20%; shifts Se₂O₅ groups"}, {"frequency_cm-1": 118, "symmetry": "Au", "allowed_in": "infrared", "gruneisen_parameter": -0.1, "slope_cm-1_per_GPa": -0.3, "kinetic_energy_and_motion": "Cu 92%"}, {"frequency_cm-1": 124, "symmetry": "Bu", "allowed_in": "infrared", "gruneisen_parameter": 0.9, "slope_cm-1_per_GPa": 3.7, "kinetic_energy_and_motion": "Se 67%, Cu 20%; turns Se₂O₅ groups"}, {"frequency_cm-1": 126, "symmetry": "Bg", "allowed_in": "Raman", "gruneisen_parameter": 2.3, "slope_cm-1_per_GPa": 9.5, "kinetic_energy_and_motion": "Se 51%, O 49%; shifts Se₂O₅ groups"}, {"frequency_cm-1": 133, "symmetry": "Au", "allowed_in": "infrared", "gruneisen_parameter": 1.9, "slope_cm-1_per_GPa": 8.4, "kinetic_energy_and_motion": "O 60%, Cu 25%; bends Se₂O₅ groups"}, {"frequency_cm-1": 154, "symmetry": "Ag", "allowed_in": "Raman", "gruneisen_parameter": 0.4, "slope_cm-1_per_GPa": 1.9, "kinetic_energy_and_motion": "Se 62%, O 38%"}, {"frequency_cm-1": 159, "symmetry": "Bu", "allowed_in": "infrared", "gruneisen_parameter": -0.7, "slope_cm-1_per_GPa": -3.6, "kinetic_energy_and_motion": "O 50%, Cu 48%"}, {"frequency_cm-1": 164, "symmetry": "Bg", "allowed_in": "Raman", "gruneisen_parameter": 0.6, "slope_cm-1_per_GPa": 3.3, "kinetic_energy_and_motion": "Se 66%, O 34%; turns Se₂O₅ groups"}, {"frequency_cm-1": 173, "symmetry": "Ag", "allowed_in": "Raman", "gruneisen_parameter": 0.84, "slope_cm-1_per_GPa": 4.8, "kinetic_energy_and_motion": "Se 60%, O 40%"}, {"frequency_cm-1": 184, "symmetry": "Bg", "allowed_in": "Raman", "gruneisen_parameter": 1.31, "slope_cm-1_per_GPa": 8.0, "kinetic_energy_and_motion": "O 88%; turns Se₂O₅ groups"}, {"frequency_cm-1": 190, "symmetry": "Au", "allowed_in": "infrared", "gruneisen_parameter": 0.1, "slope_cm-1_per_GPa": 0.6, "kinetic_energy_and_motion": "O 39%, Cu 32%, Se 28%; bends Se₂O₅ groups"}, {"frequency_cm-1": 214, "symmetry": "Bu", "allowed_in": "infrared", "gruneisen_parameter": 0.46, "slope_cm-1_per_GPa": 3.3, "kinetic_energy_and_motion": "O 60%, Cu 40%"}, {"frequency_cm-1": 255, "symmetry": "Ag", "allowed_in": "Raman", "gruneisen_parameter": 0.07, "slope_cm-1_per_GPa": 0.6, "kinetic_energy_and_motion": "Se 79%, O 21%; bends Se₂O₅ groups"}, {"frequency_cm-1": 260, "symmetry": "Bu", "allowed_in": "infrared", "gruneisen_parameter": 0.55, "slope_cm-1_per_GPa": 4.7, "kinetic_energy_and_motion": "Se 52%, O 26%, Cu 22%"}, {"frequency_cm-1": 276, "symmetry": "Au", "allowed_in": "infrared", "gruneisen_parameter": 0.86, "slope_cm-1_per_GPa": 7.8, "kinetic_energy_and_motion": "O 75%, Se 24%; bends Se₂O₅ groups"}, {"frequency_cm-1": 296, "symmetry": "Ag", "allowed_in": "Raman", "gruneisen_parameter": 0.43, "slope_cm-1_per_GPa": 4.3, "kinetic_energy_and_motion": "O 98%; bends Se₂O₅ groups"}, {"frequency_cm-1": 302, "symmetry": "Bg", "allowed_in": "Raman", "gruneisen_parameter": 0.39, "slope_cm-1_per_GPa": 3.9, "kinetic_energy_and_motion": "O 85%, Se 15%; bends Se₂O₅ groups"}, {"frequency_cm-1": 316, "symmetry": "Au", "allowed_in": "infrared", "gruneisen_parameter": 0.21, "slope_cm-1_per_GPa": 2.2, "kinetic_energy_and_motion": "Se 50%, Cu 36%"}, {"frequency_cm-1": 329, "symmetry": "Bu", "allowed_in": "infrared", "gruneisen_parameter": 0.1, "slope_cm-1_per_GPa": 1.1, "kinetic_energy_and_motion": "O 55%, Cu 27%, Se 18%; bends Se₂O₅ groups"}, {"frequency_cm-1": 334, "symmetry": "Bg", "allowed_in": "Raman", "gruneisen_parameter": 0.57, "slope_cm-1_per_GPa": 6.3, "kinetic_energy_and_motion": "O 75%, Se 25%; bends Se₂O₅ groups"}, {"frequency_cm-1": 342, "symmetry": "Au", "allowed_in": "infrared", "gruneisen_parameter": 0.23, "slope_cm-1_per_GPa": 2.6, "kinetic_energy_and_motion": "O 64%, Se 23%; bends Se₂O₅ groups"}, {"frequency_cm-1": 353, "symmetry": "Bu", "allowed_in": "infrared", "gruneisen_parameter": 0.37, "slope_cm-1_per_GPa": 4.4, "kinetic_energy_and_motion": "O 72%, Cu 17%; bends Se₂O₅ groups"}, {"frequency_cm-1": 372, "symmetry": "Ag", "allowed_in": "Raman", "gruneisen_parameter": 0.61, "slope_cm-1_per_GPa": 7.6, "kinetic_energy_and_motion": "O 82%, Se 18%; bends Se₂O₅ groups"}, {"frequency_cm-1": 393, "symmetry": "Bg", "allowed_in": "Raman", "gruneisen_parameter": 0.36, "slope_cm-1_per_GPa": 4.7, "kinetic_energy_and_motion": "O 89%; bends Se₂O₅ groups"}, {"frequency_cm-1": 405, "symmetry": "Bu", "allowed_in": "infrared", "gruneisen_parameter": 0.3, "slope_cm-1_per_GPa": 4.0, "kinetic_energy_and_motion": "O 88%; bends Se₂O₅ groups"}, {"frequency_cm-1": 417, "symmetry": "Bg", "allowed_in": "Raman", "gruneisen_parameter": 0.3, "slope_cm-1_per_GPa": 4.1, "kinetic_energy_and_motion": "O 100%; bends Se₂O₅ groups"}, {"frequency_cm-1": 418, "symmetry": "Au", "allowed_in": "infrared", "gruneisen_parameter": 0.39, "slope_cm-1_per_GPa": 5.4, "kinetic_energy_and_motion": "O 60%, Cu 34%; stretches Cu–O"}, {"frequency_cm-1": 428, "symmetry": "Au", "allowed_in": "infrared", "gruneisen_parameter": 0.11, "slope_cm-1_per_GPa": 1.5, "kinetic_energy_and_motion": "O 68%, Se 21%"}, {"frequency_cm-1": 432, "symmetry": "Ag", "allowed_in": "Raman", "gruneisen_parameter": 0.12, "slope_cm-1_per_GPa": 1.7, "kinetic_energy_and_motion": "O 76%, Se 24%; stretches Se–O symmetrically"}, {"frequency_cm-1": 455, "symmetry": "Bu", "allowed_in": "infrared", "gruneisen_parameter": 0.4, "slope_cm-1_per_GPa": 6.1, "kinetic_energy_and_motion": "O 81%, Cu 18%; bends Se₂O₅ groups"}, {"frequency_cm-1": 497, "symmetry": "Bu", "allowed_in": "infrared", "gruneisen_parameter": 0.1, "slope_cm-1_per_GPa": 1.6, "kinetic_energy_and_motion": "O 92%; stretches Se–O antisymmetrically"}, {"frequency_cm-1": 507, "symmetry": "Au", "allowed_in": "infrared", "gruneisen_parameter": 0.03, "slope_cm-1_per_GPa": 0.5, "kinetic_energy_and_motion": "O 93%; bends Se₂O₅ groups"}, {"frequency_cm-1": 508, "symmetry": "Bg", "allowed_in": "Raman", "gruneisen_parameter": 0.24, "slope_cm-1_per_GPa": 4.1, "kinetic_energy_and_motion": "O 88%; stretches Se–O antisymmetrically"}, {"frequency_cm-1": 510, "symmetry": "Ag", "allowed_in": "Raman", "gruneisen_parameter": 0.15, "slope_cm-1_per_GPa": 2.5, "kinetic_energy_and_motion": "O 94%; bends Se₂O₅ groups"}, {"frequency_cm-1": 734, "symmetry": "Ag", "allowed_in": "Raman", "gruneisen_parameter": -0.1, "slope_cm-1_per_GPa": -2.4, "kinetic_energy_and_motion": "O 82%, Se 18%; stretches Se–O antisymmetrically"}, {"frequency_cm-1": 745, "symmetry": "Bu", "allowed_in": "infrared", "gruneisen_parameter": -0.1, "slope_cm-1_per_GPa": -2.5, "kinetic_energy_and_motion": "O 83%, Se 17%; stretches Se–O antisymmetrically"}, {"frequency_cm-1": 796, "symmetry": "Au", "allowed_in": "infrared", "gruneisen_parameter": 0.01, "slope_cm-1_per_GPa": 0.1, "kinetic_energy_and_motion": "O 83%, Se 17%; stretches Se–O antisymmetrically"}, {"frequency_cm-1": 805, "symmetry": "Bg", "allowed_in": "Raman", "gruneisen_parameter": -0.09, "slope_cm-1_per_GPa": -2.4, "kinetic_energy_and_motion": "O 88%; stretches Se–O"}, {"frequency_cm-1": 846, "symmetry": "Bu", "allowed_in": "infrared", "gruneisen_parameter": 0.03, "slope_cm-1_per_GPa": 0.8, "kinetic_energy_and_motion": "O 90%; stretches Se–O symmetrically"}, {"frequency_cm-1": 849, "symmetry": "Au", "allowed_in": "infrared", "gruneisen_parameter": 0.0, "slope_cm-1_per_GPa": 0.1, "kinetic_energy_and_motion": "O 88%; stretches Se–O symmetrically"}, {"frequency_cm-1": 849, "symmetry": "Ag", "allowed_in": "Raman", "gruneisen_parameter": -0.02, "slope_cm-1_per_GPa": -0.5, "kinetic_energy_and_motion": "O 91%; stretches Se–O symmetrically"}, {"frequency_cm-1": 856, "symmetry": "Bg", "allowed_in": "Raman", "gruneisen_parameter": 0.06, "slope_cm-1_per_GPa": 1.9, "kinetic_energy_and_motion": "O 85%; stretches Se–O"}], "bulk_modulus_GPa": 30, "percent_change_of_axes_for_1_percent_of_volume": {"a": 0.28, "b": 0.34, "c": 0.26}}, "structure": {"cell": {"a": 12.251, "b": 4.916, "c": 7.763, "beta": 112.13}, "sites": [["Cu", "4a", 0, 0, 0], ["Se", "8f", 0.1417, 0.4395, 0.3323], ["O", "4e", 0, 0.6198, 0.25], ["O", "8f", 0.1261, 0.2307, 0.1549], ["O", "8f", 0.1268, 0.2298, 0.4937]], "relaxed_in": "r²SCAN+rVV10", "starting_structure": "a measured one from the Crystallography Open Database"}, "ground_state": {"method": "r²SCAN+rVV10", "program": "dft", "energy_above_hull_meV_per_atom": 0, "magnetic_order": "antiferromagnetic"}, "notes_on_the_results": {"notes": ["Those differ slightly, which adds to the error of any difference between the runs, and can by itself fail a check.", "A separate calculation of its harmonic spectrum, by frozen waves, found no imaginary mode at its own wavevectors."]}, "run_times": {"this_property": ["r²SCAN+rVV10 relaxation in a fixed cell, 9 runs (32 atoms, 96 k-points, spin-polarised): from 30 s (1 step) to 72 s (6 steps) on 16 vCPUs (AMD EPYC), summing to 7.3 min.", "r²SCAN+rVV10 finite-difference Γ-point phonons with their ground state, 2 runs (32 atoms, 36 k-points, spin-polarised): 8.8 to 8.9 min each on 16 vCPUs (AMD EPYC).", "r²SCAN+rVV10 finite-difference Γ-point phonons with their ground state (32 atoms, 36 k-points, spin-polarised): 2.1 h on 16 vCPUs (AMD EPYC).", "Together these used 40 vCPU-hours."]}}